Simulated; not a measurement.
{"formula": "Ca6Pd5Ag", "space_group": "Cmmm", "property": "relaxed structure and formation energy", "method": {"name": "r²SCAN", "program": "dft", "known_error": "On alloys and other crystals with few anions or none in our tests, it missed measured formation enthalpies by 0.05 eV per atom and volumes by 1.5% on average. Its competing phases and elements may have used any of our builds. Put on one zero, their energies agreed within 0.13 meV per atom in nine of ten, but about one magnetic run in fifty ended in another state."}, "notes": ["A learned potential took the relaxation's first steps, and DFT finished it. No distortion of lower symmetry was looked for, except any that an order of spins or orbitals brings, so the crystal may be unstable against one.", "The hull is built from a list of measured and predicted phases of these elements, in the same method. Most of those were relaxed by a learned potential and then loosely by DFT, which in a few left the potential's cell as it was.", "In our tests the cohesive energies of 22 transition metals missed by 0.4 eV per atom on average, and a compound carries its elements' errors in proportion.", "The states at the Fermi level are averaged over about 0.1 eV.", "A label such as Ca1 counts that element's sites, in the structure's order.", "The formation energy is relative to fcc Ca, fcc Pd (ferromagnetic in r²SCAN, unlike the real metal; the moments lower that metal by about 10 meV per Pd atom) and fcc Ag.", "Our list of phases has no other structure of this formula, so none was compared."], "values": {"formation_energy_eV_per_atom": -0.605, "energy_above_hull_meV_per_atom": 20, "cohesive_energy_eV_per_atom": 3.59, "band_gap_eV": 0.0, "states_at_fermi_level_per_eV_per_atom": 0.29, "unenhanced_sommerfeld_coefficient_mJ_per_K2_per_mol_of_atoms": 0.68, "density_g_per_cm3": 5.53, "volume_Å3_per_atom": 22.03, "magnetic_order": "none", "dimensions_of_bonding": 3, "is_polar": false, "nearest_neighbours_Å": {"Ca–Pd": 3.01, "Ca–Ag": 3.1}, "neighbours": {"Ca1": "6 Pd (2 at 3.01, 2 at 3.02 and 2 at 3.05 Å), 2 Ag at 3.10 Å and 6 Ca (1 at 3.42, 4 at 3.57 and 1 at 3.67 Å)", "Ca2": "7 Pd at 3.01 to 3.09 Å, 1 Ag at 3.12 Å and 6 Ca at 3.45 to 3.60 Å", "Pd1": "8 Ca (4 at 3.02 and 4 at 3.09 Å), 4 Pd at 3.51 Å and 2 Ag at 3.54 Å", "Pd2": "8 Ca (4 at 3.01 and 4 at 3.04 Å) and 6 Pd (2 at 3.51, 2 at 3.54 and 2 at 3.55 Å)", "Pd3": "8 Ca (2 at 3.05, 2 at 3.07 and 4 at 3.08 Å), 2 Ag at 3.49 Å and 4 Pd (2 at 3.54 and 2 at 3.61 Å)", "Ag": "8 Ca (4 at 3.10 and 4 at 3.12 Å) and 6 Pd (4 at 3.49 and 2 at 3.54 Å)"}, "lowest_mixture_of_other_formulas": [{"formula": "Ca3Pd2", "space_group": "R-3", "share_of_atoms": 0.417, "formation_energy_eV_per_atom": -0.621, "structure_is_from": "the Materials Project"}, {"formula": "Ca2Pd2Ag", "space_group": "Immm", "share_of_atoms": 0.417, "formation_energy_eV_per_atom": -0.609, "structure_is_from": "the Materials Project"}, {"formula": "CaPd", "space_group": "Cmcm", "share_of_atoms": 0.167, "formation_energy_eV_per_atom": -0.67, "structure_is_by_analogy": true}], "energy_above_that_mixture_meV_per_atom": 20}, "structure": {"cell": {"a": 4.987, "b": 14.961, "c": 7.088}, "sites": [["Ca", "4k", 0, 0, 0.2412], ["Ca", "8n", 0, 0.3296, 0.2461], ["Pd", "2b", 0.5, 0, 0], ["Pd", "4i", 0, 0.1655, 0], ["Pd", "4j", 0, 0.1629, 0.5], ["Ag", "2c", 0.5, 0, 0.5]], "relaxed_in": "r²SCAN", "before_relaxation": {"source": "a calculated one from the Alexandria database", "space_group": "Cmmm", "cell": {"a": 5.02, "b": 15.082, "c": 7.15}, "sites": [["Ca", "4k", 0, 0, 0.2415], ["Ca", "8n", 0, 0.3296, 0.2462], ["Pd", "2b", 0.5, 0, 0], ["Pd", "4i", 0, 0.1653, 0], ["Pd", "4j", 0, 0.1631, 0.5], ["Ag", "2c", 0.5, 0, 0.5]]}}, "notes_on_the_results": {"notes": ["The relaxed crystal is itself among the listed phases, one from Alexandria.", "No lower state came from starting with parallel spins."]}, "run_times": {"relaxation_and_ground_state": ["The learned potential PET-MAD, first guess at the structure, which DFT may not use (12 atoms): 11 s on 4 vCPUs (Intel Xeon).", "r²SCAN single point, 5 runs (12 atoms): from 13 s (48 k-points, spin-polarised) to 37 s (320 k-points) on 4 vCPUs (AMD EPYC), summing to 2.1 min.", "r²SCAN relaxation (12 atoms, 144 k-points, 4 steps): 13 s on 16 vCPUs (AMD EPYC).", "r²SCAN single point with band energies (12 atoms, 162 k-points, bands at 190 k-points): 13 s on 16 vCPUs (AMD EPYC).", "Together these used 16 vCPU-minutes."]}}